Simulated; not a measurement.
{"material": "TaB₂ on diamond(110)", "family": "contacts to diamond", "design": {"semiconductor": "diamond", "face": "(110)", "contact": "TaB2", "termination": null}, "name": "TaB₂ on diamond(110)", "semiconductor": "diamond", "semiconductor_face": "(110)", "contact": "TaB2", "contact_structure": "AlB₂ type", "contact_space_group": "P6/mmm", "spin": "none, so any magnetic order is left out", "terminating_element": null, "segregated_element": null, "method": "Periodic cells of alternating semiconductor and contact, each with two interfaces and its own orientation of the contact, which takes the strain. The learned potential PET-MAD chose each cell's endings and arrangement. Our DFT code then relaxed all but the semiconductor's middle in r²SCAN (PAW, 480 eV). A barrier joins r²SCAN's Fermi level to the bulk's HSE06 band edges through the electrostatic potential in that middle, with spin–orbit coupling in the valence edge. It and the interface energy are means of the cell's two interfaces. The interface energy is against the bulk semiconductor and the strained contact, whose strain energy is the learned potential's, at the chemical potentials given, and against the pure element for any added atoms. A relaxation has settled once its forces are under 0.12 eV/Å and the next step promises under 0.03 eV, or once they are under 0.35 eV/Å and two steps have gained under 0.03 eV.", "check_against_measurements": {"summary": "This method failed its comparison with measurements on such contacts. Against published hole barriers of 38 contacts on bare or terminated diamond, it was 0.62 eV off (root mean square), and 0.31 eV too high on average. The difference between two contacts or terminations was 0.66 eV off, which ties with the 0.67 eV of predicting none. Compounds and interface energies are unchecked. That comparison came before terminated faces were made to keep their order, and a rerun of most of those cases was no better. The calculated gap is 5.30 eV, against a measured 5.47 (as quoted by Baumann and Nemanich, Journal of Applied Physics 83, 2072, 1998). So these values are this method's, and aren't known to be a real contact's.", "properties": {}}, "notes": ["every interface is clean and at 0 K; the search lets the outer 3 to 4 Å of each crystal mix, which for a reactive metal can take up most or all of the contact, as that may be only 11 Å thick", "the search is short and can miss the lowest arrangement, and the barriers have no image lowering or band bending", "the k-mesh is shifted to leave out the zone's centre, so states at a band's very edge aren't sampled; a negative barrier means that the Fermi level lies in the band, and its size is rough", "VASP supplied the band edges' small steps from the k-mesh to the true extrema, and the spin–orbit shift"], "electron_barrier_eV": 4.4, "hole_barrier_eV": 0.9, "hse06_band_gap_eV": 5.3, "interface_energy_J_per_m2": 3.9, "values_are": "means over the cells", "cells_without_a_result": 0, "barrier_standard_error_eV": 0.08, "barrier_standard_error_is": "from the 0.14 eV by which such a contact's cells usually scatter", "chemical_potentials_against_the_elements_eV": {"C": 0.0, "Ta": -1.02, "B": -0.51}, "cells": [{"contact_face": "(0001)", "contact_strains_percent": [-1.2, -5.9], "area_angstrom2": 53.8, "formula": "C144B56Ta35", "electron_barrier_eV": 4.39, "hole_barrier_eV": 0.91, "interface_energy_J_per_m2": 3.49, "k_mesh": [6, 4, 1], "largest_force_eV_per_angstrom": 0.282, "relaxation_settled": true, "thickest_mixed_layer_angstrom": 0.0, "contact_atoms": 91, "contact_atoms_over_3.6_angstrom_from_the_semiconductors": 77, "structure_from_the_learned_potential": {"lattice_angstrom": [[-5.035, 0.0, 0.0], [-2.518, -10.682, 0.0], [-1.262, 4.822, 31.257]], "species": ["B", "B", "B", "B", "B", "B", "B", "B", "B", "B", "B", "B", "B", "B", "Ta", "Ta", "Ta", "Ta", "Ta", "Ta", "Ta", "C", "C", "C", "C", "C", "C", "C", "C", "C", "C", "C", "C", "C", "C", "C", "C", "C", "C", "C", "C", "C", "C", "C", "C", "C", "C", "C", "C", "C", "C", "C", "C", "C", "C", "C", "C", "C", "C", "C", "C", "C", "C", "C", "C", "C", "C", "C", "C", "C", "C", "C", "C", "C", "C", "C", "C", "C", "C", "C", "C", "C", "C", "C", "C", "C", "C", "C", "C", "C", "C", "C", "C", "C", "C", "C", "C", "C", "C", "C", "C", "C", "C", "C", "C", "C", "C", "C", "C", "C", "C", "C", "C", "C", "C", "C", "C", "C", "C", "C", "C", "C", "C", "C", "C", "C", "C", "C", "C", "C", "C", "C", "C", "C", "C", "C", "C", "C", "C", "C", "C", "C", "C", "C", "C", "C", "C", "C", "C", "C", "C", "C", "C", "C", "C", "C", "C", "C", "C", "C", "C", "C", "C", "C", "C", "Ta", "Ta", "Ta", "Ta", "Ta", "Ta", "Ta", "B", "B", "B", "B", "B", "B", "B", "B", "B", "B", "B", "B", "B", "B", "Ta", "Ta", "Ta", "Ta", "Ta", "Ta", "Ta", "B", "B", "B", "B", "B", "B", "B", "B", "B", "B", "B", "B", "B", "B", "Ta", "Ta", "Ta", "Ta", "Ta", "Ta", "Ta", "B", "B", "B", "B", "B", "B", "B", "B", "B", "B", "B", "B", "B", "B", "Ta", "Ta", "Ta", "Ta", "Ta", "Ta", "Ta"], "cartesian_positions_angstrom": [[-2.097, -7.929, -10.526], [-5.45, -7.929, -10.527], [-4.625, -0.29, -10.52], [-2.923, -0.289, -10.52], [-2.934, -9.458, -10.501], [-4.613, -9.457, -10.502], [-4.622, -6.39, -10.481], [-2.924, -6.39, -10.48], [-2.092, -4.865, -10.461], [-5.455, -4.866, -10.461], [-4.627, -3.33, -10.462], [-2.921, -3.329, -10.461], [-5.459, -1.816, -10.457], [-2.089, -1.814, -10.458], [-6.291, -9.455, -8.942], [-3.774, -1.743, -8.878], [-3.772, -7.933, -8.865], [-3.774, -4.842, -8.839], [-6.289, -6.469, -8.815], [-1.254, -0.308, -8.74], [-1.254, -3.398, -8.696], [-2.506, -8.02, -6.923], [-5.048, -8.024, -6.928], [-1.265, -1.808, -6.918], [-6.297, -5.315, -6.918], [-3.777, -8.878, -6.902], [-2.517, -0.929, -6.906], [-5.049, -4.439, -6.895], [-2.509, -4.44, -6.898], [-5.044, -0.933, -6.908], [-6.296, -8.891, -6.887], [-3.779, -5.274, -6.83], [-3.78, -1.76, -6.823], [-3.784, -9.806, -5.691], [-5.026, -7.1, -5.683], [-2.507, -7.094, -5.68], [-5.048, -10.668, -5.679], [-7.555, -10.669, -5.685], [-3.769, -6.232, -5.672], [-6.282, -6.229, -5.67], [-6.302, -9.792, -5.669], [-5.038, -3.54, -5.645], [-2.524, -3.542, -5.652], [-1.263, -2.683, -5.648], [-3.781, -2.675, -5.647], [-5.029, -8.013, -4.417], [-3.772, -8.902, -4.416], [-2.514, -0.89, -4.407], [-5.035, -0.887, -4.409], [-2.518, -8.009, -4.418], [-2.507, -4.454, -4.404], [-6.289, -5.346, -4.401], [-1.256, -1.774, -4.401], [-5.034, -4.457, -4.4], [-6.292, -8.9, -4.404], [-3.77, -5.335, -4.393], [-3.775, -1.776, -4.392], [0.0, 0.0, -3.147], [-1.259, -2.67, -3.147], [-2.518, -7.121, -3.147], [-3.777, -9.792, -3.147], [-2.518, 0.0, -3.147], [-3.777, -2.67, -3.147], [-5.036, -7.121, -3.147], [-6.294, -9.792, -3.147], [-5.036, -3.561, -3.147], [-6.294, -6.231, -3.147], [-2.518, -3.561, -3.147], [-3.777, -6.231, -3.147], [-6.294, -8.902, -1.888], [-5.036, -0.89, -1.888], [-1.259, -5.341, -1.888], [-2.518, -8.011, -1.888], [-3.777, -8.902, -1.888], [-2.518, -0.89, -1.888], [-3.777, -5.341, -1.888], [-5.036, -8.011, -1.888], [-3.777, -1.78, -1.888], [-5.036, -4.451, -1.888], [-1.259, -1.78, -1.888], [-2.518, -4.451, -1.888], [-5.036, -7.121, -0.629], [-6.294, -9.792, -0.629], [-5.036, -3.561, -0.629], [-6.294, -6.231, -0.629], [-2.518, -7.121, -0.629], [-3.777, -9.792, -0.629], [-2.518, -3.561, -0.629], [-3.777, -6.231, -0.629], [-2.518, 0.0, -0.629], [-3.777, -2.67, -0.629], [0.0, 0.0, -0.629], [-1.259, -2.67, -0.629], [-3.777, -5.341, 0.629], [-5.036, -8.011, 0.629], [-3.777, -1.78, 0.629], [-5.036, -4.451, 0.629], [-6.294, -5.341, 0.629], [-2.518, -8.011, 0.629], [-1.259, -1.78, 0.629], [-2.518, -4.451, 0.629], [-3.777, -8.902, 0.629], [-2.518, -0.89, 0.629], [-6.294, -8.902, 0.629], [-5.036, -0.89, 0.629], [-2.518, -3.561, 1.888], [-3.777, -6.231, 1.888], [-2.518, 0.0, 1.888], [-3.777, -2.67, 1.888], [-5.036, -3.561, 1.888], [-6.294, -6.231, 1.888], [0.0, 0.0, 1.888], [-1.259, -2.67, 1.888], [-2.518, -7.121, 1.888], [-3.777, -9.792, 1.888], [-5.036, -7.121, 1.888], [-6.294, -9.792, 1.888], [-1.259, -1.78, 3.147], [-2.518, -4.451, 3.147], [-3.777, -8.902, 3.147], [-2.518, -0.89, 3.147], [-3.777, -1.78, 3.147], [-5.036, -4.451, 3.147], [-6.294, -8.902, 3.147], [-5.036, -0.89, 3.147], [-1.259, -5.341, 3.147], [-2.518, -8.011, 3.147], [-3.777, -5.341, 3.147], [-5.036, -8.011, 3.147], [-5.048, -3.562, 4.4], [-7.558, -10.684, 4.392], [-1.272, -2.671, 4.403], [-2.527, -3.568, 4.407], [-3.786, -2.68, 4.401], [-2.511, -7.12, 4.41], [-5.038, -10.681, 4.404], [-6.297, -9.796, 4.407], [-3.782, -9.794, 4.406], [-3.769, -6.226, 4.419], [-6.293, -6.224, 4.42], [-5.034, -7.108, 4.413], [-5.049, -0.903, 5.65], [-1.281, -1.764, 5.662], [-2.54, -0.9, 5.654], [-3.79, -1.77, 5.65], [-2.524, -4.454, 5.672], [-5.042, -4.456, 5.676], [-2.512, -8.023, 5.67], [-3.784, -5.318, 5.69], [-1.265, -5.317, 5.688], [-6.289, -8.898, 5.683], [-5.031, -8.021, 5.685], [-3.774, -8.894, 5.682], [-7.55, -10.675, 6.828], [-5.037, -3.502, 6.832], [-2.52, -7.116, 6.887], [-1.272, -2.671, 6.903], [-3.766, -2.668, 6.898], [-5.035, -7.104, 6.906], [-6.288, -9.845, 6.908], [-3.775, -9.842, 6.907], [-2.518, -3.544, 6.92], [-2.514, -0.033, 6.924], [-3.767, -6.248, 6.931], [-6.305, -6.25, 6.929], [-2.516, -1.627, 8.699], [-5.031, -9.22, 8.742], [-2.517, -4.697, 8.819], [-5.035, -3.074, 8.846], [-5.033, -6.163, 8.871], [-7.552, -10.659, 8.884], [-2.517, -7.686, 8.946], [-3.35, -0.046, 10.465], [-1.685, -0.047, 10.465], [-1.682, -3.097, 10.47], [-4.182, -1.56, 10.47], [-3.353, -3.096, 10.47], [-0.853, -1.561, 10.471], [-5.885, -4.622, 10.489], [-4.186, -4.621, 10.489], [-5.875, -7.689, 10.507], [-4.195, -7.689, 10.508], [-6.702, -9.202, 10.525], [-3.368, -9.203, 10.527], [-1.676, -6.16, 10.533], [-3.358, -6.161, 10.534], [-5.035, -0.05, 12.189], [-5.035, -9.211, 12.218], [-2.517, -7.683, 12.215], [-5.035, -3.09, 12.168], [-2.517, -1.575, 12.191], [-5.035, -6.149, 12.188], [-2.517, -4.621, 12.193], [-6.71, -9.208, 13.922], [-4.191, -7.675, 13.92], [-1.672, -6.148, 13.918], [-4.193, -1.575, 13.911], [-1.671, -0.052, 13.915], [-4.193, -4.621, 13.911], [-1.671, -3.097, 13.91], [-3.361, -9.207, 13.922], [-5.88, -7.675, 13.92], [-3.363, -6.147, 13.918], [-0.842, -1.575, 13.911], [-3.364, -0.051, 13.915], [-5.878, -4.62, 13.911], [-3.364, -3.097, 13.91], [-5.035, -0.049, 15.632], [-5.035, -9.207, 15.632], [-2.518, -7.68, 15.63], [-5.035, -3.097, 15.632], [-2.518, -1.573, 15.631], [-5.035, -6.152, 15.637], [-2.518, -4.623, 15.628], [-6.711, -9.206, 17.354], [-4.188, -7.682, 17.349], [-1.676, -6.154, 17.341], [-4.192, -1.568, 17.354], [-1.671, -0.046, 17.355], [-4.19, -4.622, 17.343], [-1.673, -3.095, 17.346], [-3.36, -9.205, 17.354], [-5.883, -7.682, 17.349], [-3.36, -6.154, 17.341], [-0.843, -1.568, 17.355], [-3.365, -0.046, 17.356], [-5.881, -4.622, 17.344], [-3.363, -3.095, 17.347], [-5.036, -0.038, 19.1], [-5.036, -9.204, 19.076], [-2.518, -7.678, 19.078], [-5.035, -3.096, 19.078], [-2.518, -1.568, 19.074], [-5.036, -6.158, 19.048], [-2.518, -4.63, 19.051]]}, "structure_relaxed_in_r2scan": {"lattice_angstrom": [[-5.035, 0.0, 0.0], [-2.518, -10.682, 0.0], [-1.255, 4.863, 31.396]], "species": ["B", "B", "B", "B", "B", "B", "B", "B", "B", "B", "B", "B", "B", "B", "Ta", "Ta", "Ta", "Ta", "Ta", "Ta", "Ta", "C", "C", "C", "C", "C", "C", "C", "C", "C", "C", "C", "C", "C", "C", "C", "C", "C", "C", "C", "C", "C", "C", "C", "C", "C", "C", "C", "C", "C", "C", "C", "C", "C", "C", "C", "C", "C", "C", "C", "C", "C", "C", "C", "C", "C", "C", "C", "C", "C", "C", "C", "C", "C", "C", "C", "C", "C", "C", "C", "C", "C", "C", "C", "C", "C", "C", "C", "C", "C", "C", "C", "C", "C", "C", "C", "C", "C", "C", "C", "C", "C", "C", "C", "C", "C", "C", "C", "C", "C", "C", "C", "C", "C", "C", "C", "C", "C", "C", "C", "C", "C", "C", "C", "C", "C", "C", "C", "C", "C", "C", "C", "C", "C", "C", "C", "C", "C", "C", "C", "C", "C", "C", "C", "C", "C", "C", "C", "C", "C", "C", "C", "C", "C", "C", "C", "C", "C", "C", "C", "C", "C", "C", "C", "C", "Ta", "Ta", "Ta", "Ta", "Ta", "Ta", "Ta", "B", "B", "B", "B", "B", "B", "B", "B", "B", "B", "B", "B", "B", "B", "Ta", "Ta", "Ta", "Ta", "Ta", "Ta", "Ta", "B", "B", "B", "B", "B", "B", "B", "B", "B", "B", "B", "B", "B", "B", "Ta", "Ta", "Ta", "Ta", "Ta", "Ta", "Ta", "B", "B", "B", "B", "B", "B", "B", "B", "B", "B", "B", "B", "B", "B", "Ta", "Ta", "Ta", "Ta", "Ta", "Ta", "Ta"], "cartesian_positions_angstrom": [[-2.098, -7.967, -10.557], [-5.456, -7.968, -10.557], [-4.625, -0.32, -10.564], [-2.931, -0.321, -10.564], [-2.936, -9.488, -10.533], [-4.619, -9.487, -10.533], [-4.628, -6.423, -10.497], [-2.927, -6.425, -10.497], [-2.094, -4.903, -10.492], [-5.464, -4.903, -10.493], [-4.632, -3.356, -10.508], [-2.926, -3.358, -10.51], [-5.462, -1.845, -10.501], [-2.097, -1.844, -10.498], [-6.295, -9.492, -8.944], [-3.782, -1.797, -8.916], [-3.777, -7.956, -8.855], [-3.779, -4.839, -8.868], [-6.295, -6.523, -8.783], [-1.258, -0.343, -8.741], [-1.262, -3.44, -8.702], [-2.498, -8.022, -6.908], [-5.06, -8.02, -6.91], [-1.258, -1.795, -6.922], [-6.297, -5.351, -6.883], [-3.78, -8.873, -6.896], [-2.52, -0.93, -6.883], [-5.059, -4.471, -6.894], [-2.499, -4.469, -6.893], [-5.033, -0.928, -6.884], [-6.296, -8.888, -6.88], [-3.778, -5.297, -6.837], [-3.778, -1.761, -6.839], [-3.778, -9.798, -5.687], [-5.037, -7.108, -5.671], [-2.516, -7.112, -5.669], [-5.038, -10.667, -5.678], [-7.552, -10.666, -5.677], [-3.776, -6.244, -5.672], [-6.296, -6.244, -5.652], [-6.294, -9.795, -5.67], [-5.04, -3.55, -5.668], [-2.515, -3.549, -5.667], [-1.259, -2.682, -5.658], [-3.778, -2.688, -5.66], [-5.041, -8.018, -4.41], [-3.784, -8.902, -4.412], [-2.52, -0.895, -4.406], [-5.036, -0.896, -4.406], [-2.524, -8.022, -4.407], [-2.517, -4.456, -4.403], [-6.295, -5.346, -4.403], [-1.26, -1.778, -4.409], [-5.037, -4.458, -4.403], [-6.299, -8.908, -4.405], [-3.777, -5.34, -4.404], [-3.778, -1.785, -4.404], [0.0, 0.0, -3.147], [-1.259, -2.67, -3.147], [-2.518, -7.121, -3.147], [-3.777, -9.792, -3.147], [-2.518, 0.0, -3.147], [-3.777, -2.67, -3.147], [-5.036, -7.121, -3.147], [-6.294, -9.792, -3.147], [-5.036, -3.561, -3.147], [-6.294, -6.231, -3.147], [-2.518, -3.561, -3.147], [-3.777, -6.231, -3.147], [-6.294, -8.902, -1.888], [-5.036, -0.89, -1.888], [-1.259, -5.341, -1.888], [-2.518, -8.011, -1.888], [-3.777, -8.902, -1.888], [-2.518, -0.89, -1.888], [-3.777, -5.341, -1.888], [-5.036, -8.011, -1.888], [-3.777, -1.78, -1.888], [-5.036, -4.451, -1.888], [-1.259, -1.78, -1.888], [-2.518, -4.451, -1.888], [-5.036, -7.121, -0.629], [-6.294, -9.792, -0.629], [-5.036, -3.561, -0.629], [-6.294, -6.231, -0.629], [-2.518, -7.121, -0.629], [-3.777, -9.792, -0.629], [-2.518, -3.561, -0.629], [-3.777, -6.231, -0.629], [-2.518, 0.0, -0.629], [-3.777, -2.67, -0.629], [0.0, 0.0, -0.629], [-1.259, -2.67, -0.629], [-3.777, -5.341, 0.629], [-5.036, -8.011, 0.629], [-3.777, -1.78, 0.629], [-5.036, -4.451, 0.629], [-6.294, -5.341, 0.629], [-2.518, -8.011, 0.629], [-1.259, -1.78, 0.629], [-2.518, -4.451, 0.629], [-3.777, -8.902, 0.629], [-2.518, -0.89, 0.629], [-6.294, -8.902, 0.629], [-5.036, -0.89, 0.629], [-2.518, -3.561, 1.888], [-3.777, -6.231, 1.888], [-2.518, 0.0, 1.888], [-3.777, -2.67, 1.888], [-5.036, -3.561, 1.888], [-6.294, -6.231, 1.888], [0.0, 0.0, 1.888], [-1.259, -2.67, 1.888], [-2.518, -7.121, 1.888], [-3.777, -9.792, 1.888], [-5.036, -7.121, 1.888], [-6.294, -9.792, 1.888], [-1.259, -1.78, 3.147], [-2.518, -4.451, 3.147], [-3.777, -8.902, 3.147], [-2.518, -0.89, 3.147], [-3.777, -1.78, 3.147], [-5.036, -4.451, 3.147], [-6.294, -8.902, 3.147], [-5.036, -0.89, 3.147], [-1.259, -5.341, 3.147], [-2.518, -8.011, 3.147], [-3.777, -5.341, 3.147], [-5.036, -8.011, 3.147], [-5.041, -3.556, 4.401], [-7.556, -10.683, 4.4], [-1.265, -2.675, 4.399], [-2.521, -3.564, 4.399], [-3.78, -2.678, 4.399], [-2.519, -7.125, 4.405], [-5.04, -10.681, 4.411], [-6.296, -9.794, 4.405], [-3.781, -9.796, 4.406], [-3.779, -6.235, 4.408], [-6.291, -6.242, 4.406], [-5.033, -7.125, 4.413], [-5.038, -0.914, 5.653], [-1.266, -1.779, 5.667], [-2.524, -0.913, 5.656], [-3.779, -1.782, 5.666], [-2.521, -4.469, 5.645], [-5.04, -4.466, 5.668], [-2.523, -8.022, 5.666], [-3.78, -5.333, 5.675], [-1.264, -5.337, 5.671], [-6.301, -8.892, 5.679], [-5.039, -8.026, 5.684], [-3.779, -8.894, 5.68], [-7.557, -10.67, 6.831], [-5.041, -3.521, 6.836], [-2.524, -7.114, 6.875], [-1.286, -2.692, 6.898], [-3.759, -2.694, 6.896], [-5.04, -7.102, 6.896], [-6.303, -9.832, 6.885], [-3.782, -9.839, 6.884], [-2.522, -3.575, 6.876], [-2.527, -0.019, 6.914], [-3.762, -6.249, 6.907], [-6.32, -6.249, 6.908], [-2.52, -1.635, 8.707], [-5.037, -9.214, 8.733], [-2.517, -4.703, 8.797], [-5.037, -3.028, 8.863], [-5.035, -6.149, 8.849], [-7.558, -10.657, 8.902], [-2.518, -7.683, 8.951], [-3.356, -0.031, 10.495], [-1.684, -0.033, 10.494], [-1.685, -3.094, 10.497], [-4.185, -1.547, 10.505], [-3.352, -3.091, 10.497], [-0.855, -1.545, 10.504], [-5.885, -4.614, 10.496], [-4.186, -4.614, 10.494], [-5.876, -7.677, 10.534], [-4.195, -7.678, 10.533], [-6.707, -9.191, 10.562], [-3.367, -9.19, 10.562], [-1.68, -6.159, 10.555], [-3.356, -6.157, 10.557], [-5.037, -0.032, 12.264], [-5.036, -9.205, 12.281], [-2.519, -7.671, 12.306], [-5.038, -3.081, 12.206], [-2.518, -1.561, 12.247], [-5.037, -6.138, 12.247], [-2.518, -4.615, 12.255], [-6.712, -9.199, 13.985], [-4.193, -7.665, 13.98], [-1.675, -6.138, 13.975], [-4.193, -1.568, 13.965], [-1.673, -0.042, 13.97], [-4.194, -4.612, 13.96], [-1.674, -3.088, 13.957], [-3.36, -9.194, 13.984], [-5.878, -7.663, 13.979], [-3.361, -6.134, 13.974], [-0.842, -1.566, 13.963], [-3.363, -0.04, 13.972], [-5.878, -4.609, 13.959], [-3.362, -3.085, 13.958], [-5.037, -0.04, 15.7], [-5.031, -9.198, 15.7], [-2.517, -7.663, 15.699], [-5.039, -3.073, 15.698], [-2.515, -1.564, 15.69], [-5.038, -6.135, 15.698], [-2.515, -4.606, 15.685], [-6.71, -9.201, 17.432], [-4.191, -7.674, 17.424], [-1.675, -6.146, 17.413], [-4.191, -1.561, 17.437], [-1.672, -0.036, 17.433], [-4.192, -4.613, 17.414], [-1.674, -3.085, 17.414], [-3.358, -9.198, 17.433], [-5.877, -7.67, 17.425], [-3.358, -6.141, 17.41], [-0.842, -1.559, 17.437], [-3.36, -0.034, 17.432], [-5.878, -4.61, 17.416], [-3.36, -3.081, 17.412], [-5.033, -0.034, 19.183], [-5.031, -9.195, 19.152], [-2.516, -7.674, 19.123], [-5.034, -3.084, 19.142], [-2.514, -1.568, 19.142], [-5.032, -6.139, 19.119], [-2.517, -4.628, 19.092]]}}, {"contact_face": "(10-11)", "contact_strains_percent": [2.5, -0.2], "area_angstrom2": 53.8, "formula": "C168B45Ta24", "electron_barrier_eV": 4.35, "hole_barrier_eV": 0.95, "interface_energy_J_per_m2": 4.31, "k_mesh": [4, 4, 1], "largest_force_eV_per_angstrom": 0.268, "relaxation_settled": true, "thickest_mixed_layer_angstrom": 0.0, "contact_atoms": 69, "contact_atoms_over_3.6_angstrom_from_the_semiconductors": 48, "structure_from_the_learned_potential": {"lattice_angstrom": [[5.035, 3.561, 0.0], [-5.035, 7.121, 0.0], [2.695, -2.41, 30.544]], "species": ["B", "B", "B", "B", "Ta", "Ta", "Ta", "Ta", "B", "B", "B", "B", "B", "B", "B", "Ta", "Ta", "Ta", "Ta", "B", "B", "B", "B", "C", "C", "C", "C", "C", "C", "C", "C", "C", "C", "C", "C", "C", "C", "C", "C", "C", "C", "C", "C", "C", "C", "C", "C", "C", "C", "C", "C", "C", "C", "C", "C", "C", "C", "C", "C", "C", "C", "C", "C", "C", "C", "C", "C", "C", "C", "C", "C", "C", "C", "C", "C", "C", "C", "C", "C", "C", "C", "C", "C", "C", "C", "C", "C", "C", "C", "C", "C", "C", "C", "C", "C", "C", "C", "C", "C", "C", "C", "C", "C", "C", "C", "C", "C", "C", "C", "C", "C", "C", "C", "C", "C", "C", "C", "C", "C", "C", "C", "C", "C", "C", "C", "C", "C", "C", "C", "C", "C", "C", "C", "C", "C", "C", "C", "C", "C", "C", "C", "C", "C", "C", "C", "C", "C", "C", "C", "C", "C", "C", "C", "C", "C", "C", "C", "C", "C", "C", "C", "C", "C", "C", "C", "C", "C", "C", "C", "C", "C", "C", "C", "C", "C", "C", "C", "C", "C", "C", "C", "C", "C", "C", "C", "C", "C", "C", "C", "C", "C", "B", "B", "B", "B", "Ta", "Ta", "Ta", "Ta", "B", "B", "B", "B", "B", "B", "Ta", "Ta", "Ta", "Ta", "B", "B", "B", "B", "B", "B", "B", "B", "Ta", "Ta", "Ta", "Ta", "B", "B", "B", "B", "B", "B", "B", "B", "Ta", "Ta", "Ta", "Ta", "B", "B", "B", "B"], "cartesian_positions_angstrom": [[4.912, 3.517, -12.59], [-1.416, 4.408, -12.536], [2.378, 1.752, -12.495], [1.122, 6.193, -12.481], [3.487, 5.533, -12.212], [-2.824, 6.416, -12.204], [-0.32, 8.215, -12.169], [0.943, 3.763, -12.113], [3.312, 3.13, -11.89], [0.787, 1.344, -11.844], [2.046, 7.528, -11.821], [-0.457, 5.739, -11.812], [2.652, 4.1, -10.582], [-1.159, 6.67, -10.527], [0.052, 2.286, -10.471], [-0.043, 10.562, -10.243], [-1.351, 4.214, -10.13], [2.377, 1.834, -9.997], [1.177, 6.126, -9.953], [-0.469, 8.189, -9.79], [3.622, 5.259, -9.682], [-2.628, 6.317, -9.654], [1.246, 8.626, -9.574], [3.738, 4.437, -8.231], [2.472, 3.545, -8.2], [-1.222, 7.954, -8.211], [-2.515, 7.115, -8.22], [1.235, 4.457, -8.21], [-3.768, 8.001, -8.168], [0.05, 7.085, -8.117], [1.267, 7.964, -8.109], [-0.027, 3.688, -8.102], [0.001, 0.048, -8.116], [-2.506, 3.602, -8.106], [-1.265, 4.431, -8.042], [0.004, 2.652, -6.968], [-1.252, 8.902, -6.968], [2.512, 2.66, -6.947], [3.776, 5.34, -6.949], [1.264, 1.789, -6.941], [-0.005, 9.788, -6.936], [-2.52, 6.229, -6.924], [2.526, 6.211, -6.924], [-3.778, 5.358, -6.907], [1.262, 5.344, -6.91], [-0.002, 6.212, -6.895], [-1.268, 5.372, -6.881], [3.77, 4.449, -5.682], [-1.26, 8.017, -5.679], [-0.003, 3.557, -5.668], [2.515, 3.556, -5.674], [1.258, 4.445, -5.667], [-2.521, 7.131, -5.675], [1.25, 0.888, -5.67], [5.024, 3.561, -5.667], [1.261, 8.019, -5.647], [2.523, 7.124, -5.651], [0.0, 7.125, -5.654], [-1.259, 4.455, -5.645], [-0.008, 2.663, -4.41], [3.769, 5.336, -4.413], [1.252, 1.777, -4.414], [-0.004, 9.795, -4.406], [-1.262, 8.904, -4.412], [1.258, 5.338, -4.404], [2.513, 2.667, -4.416], [-3.781, 5.346, -4.396], [2.515, 6.23, -4.405], [-2.521, 6.232, -4.409], [-0.001, 6.233, -4.4], [-1.26, 5.341, -4.396], [-2.518, 7.121, -3.147], [1.259, 8.011, -3.147], [2.518, 3.561, -3.147], [-3.777, 8.011, -3.147], [0.0, 3.561, -3.147], [3.777, 4.451, -3.147], [0.0, 7.121, -3.147], [-1.259, 4.451, -3.147], [0.0, 0.0, -3.147], [-1.259, 8.011, -3.147], [-2.518, 3.561, -3.147], [1.259, 4.451, -3.147], [-1.259, 8.902, -1.888], [-2.518, 6.231, -1.888], [3.777, 5.341, -1.888], [2.518, 2.67, -1.888], [1.259, 5.341, -1.888], [0.0, 2.67, -1.888], [-3.777, 5.341, -1.888], [0.0, 6.231, -1.888], [1.259, 1.78, -1.888], [0.0, 9.792, -1.888], [-1.259, 5.341, -1.888], [2.518, 6.231, -1.888], [0.0, 0.0, -0.629], [-1.259, 8.011, -0.629], [0.0, 3.561, -0.629], [3.777, 4.451, -0.629], [-2.518, 3.561, -0.629], [1.259, 4.451, -0.629], [-2.518, 7.121, -0.629], [1.259, 8.011, -0.629], [2.518, 3.561, -0.629], [1.259, 0.89, -0.629], [0.0, 7.121, -0.629], [-1.259, 4.451, -0.629], [1.259, 1.78, 0.629], [0.0, 9.792, 0.629], [1.259, 5.341, 0.629], [0.0, 2.67, 0.629], [-1.259, 5.341, 0.629], [2.518, 6.231, 0.629], [-1.259, 8.902, 0.629], [-2.518, 6.231, 0.629], [-1.259, 1.78, 0.629], [2.518, 2.67, 0.629], [-3.777, 5.341, 0.629], [0.0, 6.231, 0.629], [2.518, 3.561, 1.888], [1.259, 0.89, 1.888], [-2.518, 3.561, 1.888], [1.259, 4.451, 1.888], [0.0, 7.121, 1.888], [-1.259, 4.451, 1.888], [0.0, 0.0, 1.888], [-1.259, 8.011, 1.888], [0.0, 3.561, 1.888], [3.777, 4.451, 1.888], [-2.518, 7.121, 1.888], [1.259, 8.011, 1.888], [-1.259, 1.78, 3.147], [2.518, 2.67, 3.147], [-1.259, 5.341, 3.147], [2.518, 6.231, 3.147], [-3.777, 5.341, 3.147], [0.0, 6.231, 3.147], [1.259, 1.78, 3.147], [0.0, 9.792, 3.147], [1.259, 5.341, 3.147], [0.0, 2.67, 3.147], [-1.259, 8.902, 3.147], [-2.518, 6.231, 3.147], [-1.256, 4.451, 4.399], [1.26, 4.449, 4.401], [2.518, 3.556, 4.4], [-2.517, 3.561, 4.393], [0.003, 3.558, 4.397], [-0.0, 7.128, 4.403], [1.26, 8.016, 4.409], [-3.781, 8.009, 4.412], [3.778, 4.446, 4.415], [-1.259, 8.014, 4.412], [-2.518, 7.129, 4.41], [-0.002, 10.676, 4.419], [-1.258, 5.343, 5.645], [2.523, 2.67, 5.654], [2.513, 6.235, 5.644], [-0.003, 6.24, 5.65], [1.255, 5.34, 5.65], [0.001, 2.668, 5.664], [-2.517, 6.24, 5.668], [-1.257, 1.782, 5.674], [1.256, 1.777, 5.67], [-3.781, 5.358, 5.674], [-1.256, 8.908, 5.679], [-0.005, 9.8, 5.691], [-1.252, 4.425, 6.882], [-2.523, 3.589, 6.887], [1.251, 4.432, 6.9], [-0.004, 3.562, 6.91], [2.518, 3.565, 6.919], [-0.004, 7.167, 6.921], [1.257, 8.038, 6.931], [-1.252, 8.028, 6.948], [3.771, 4.448, 6.961], [-3.778, 7.991, 6.951], [-2.505, 7.147, 6.966], [0.004, 10.682, 6.976], [-1.243, 5.369, 8.029], [2.501, 2.635, 8.091], [-0.012, 6.205, 8.087], [2.472, 6.267, 8.096], [1.247, 5.391, 8.099], [-2.473, 6.124, 8.11], [1.25, 1.801, 8.154], [3.731, 5.398, 8.196], [-0.008, 2.682, 8.202], [-3.75, 5.349, 8.271], [-1.222, 8.928, 8.285], [0.042, 9.83, 8.284], [1.286, 4.708, 9.551], [-1.217, 7.917, 9.604], [0.146, 3.446, 9.655], [2.97, 5.159, 9.783], [1.391, 7.118, 9.94], [0.126, 0.969, 10.003], [-1.157, 5.54, 10.115], [2.586, 2.757, 10.17], [-2.638, 7.464, 10.466], [-1.338, 3.098, 10.514], [-2.044, 4.044, 11.789], [4.29, 3.111, 11.798], [0.492, 5.81, 11.803], [1.744, 1.345, 11.816], [-0.922, 7.847, 12.082], [-3.431, 6.041, 12.112], [2.843, 5.136, 12.157], [0.325, 3.359, 12.186], [1.398, 7.173, 12.427], [0.148, 0.922, 12.456], [-1.08, 5.387, 12.501], [2.681, 2.728, 12.518], [-0.508, 1.874, 13.855], [2.018, 3.65, 13.89], [-1.764, 6.338, 13.842], [0.752, 8.107, 13.842], [0.597, 5.668, 14.219], [-1.942, 3.894, 14.206], [-0.662, 10.115, 14.216], [-3.192, 8.339, 14.205], [0.425, 3.226, 14.57], [2.945, 5.011, 14.562], [-0.833, 7.687, 14.529], [-3.353, 5.903, 14.539], [-0.232, 4.162, 15.939], [2.286, 5.938, 15.951], [-1.488, 8.61, 15.952], [-4.01, 6.832, 15.94], [0.858, 7.951, 16.261], [-1.648, 6.176, 16.27], [-0.395, 1.712, 16.29], [2.125, 3.505, 16.29], [0.698, 5.514, 16.66], [-1.815, 3.729, 16.61], [-0.566, 9.962, 16.648], [-3.072, 8.19, 16.631]]}, "structure_relaxed_in_r2scan": {"lattice_angstrom": [[5.035, 3.561, 0.0], [-5.035, 7.121, 0.0], [2.765, -2.325, 30.54]], "species": ["B", "B", "B", "B", "Ta", "Ta", "Ta", "Ta", "B", "B", "B", "B", "B", "B", "B", "Ta", "Ta", "Ta", "Ta", "B", "B", "B", "B", "C", "C", "C", "C", "C", "C", "C", "C", "C", "C", "C", "C", "C", "C", "C", "C", "C", "C", "C", "C", "C", "C", "C", "C", "C", "C", "C", "C", "C", "C", "C", "C", "C", "C", "C", "C", "C", "C", "C", "C", "C", "C", "C", "C", "C", "C", "C", "C", "C", "C", "C", "C", "C", "C", "C", "C", "C", "C", "C", "C", "C", "C", "C", "C", "C", "C", "C", "C", "C", "C", "C", "C", "C", "C", "C", "C", "C", "C", "C", "C", "C", "C", "C", "C", "C", "C", "C", "C", "C", "C", "C", "C", "C", "C", "C", "C", "C", "C", "C", "C", "C", "C", "C", "C", "C", "C", "C", "C", "C", "C", "C", "C", "C", "C", "C", "C", "C", "C", "C", "C", "C", "C", "C", "C", "C", "C", "C", "C", "C", "C", "C", "C", "C", "C", "C", "C", "C", "C", "C", "C", "C", "C", "C", "C", "C", "C", "C", "C", "C", "C", "C", "C", "C", "C", "C", "C", "C", "C", "C", "C", "C", "C", "C", "C", "C", "C", "C", "C", "B", "B", "B", "B", "Ta", "Ta", "Ta", "Ta", "B", "B", "B", "B", "B", "B", "Ta", "Ta", "Ta", "Ta", "B", "B", "B", "B", "B", "B", "B", "B", "Ta", "Ta", "Ta", "Ta", "B", "B", "B", "B", "B", "B", "B", "B", "Ta", "Ta", "Ta", "Ta", "B", "B", "B", "B"], "cartesian_positions_angstrom": [[4.857, 3.502, -12.564], [-1.462, 4.402, -12.54], [2.318, 1.747, -12.493], [1.07, 6.183, -12.484], [3.443, 5.516, -12.208], [-2.886, 6.402, -12.2], [-0.361, 8.207, -12.194], [0.899, 3.755, -12.103], [3.244, 3.107, -11.842], [0.74, 1.334, -11.822], [1.993, 7.525, -11.846], [-0.52, 5.754, -11.819], [2.582, 4.077, -10.526], [-1.21, 6.684, -10.535], [0.017, 2.312, -10.457], [-0.108, 10.578, -10.244], [-1.448, 4.217, -10.15], [2.381, 1.725, -10.05], [1.138, 6.142, -9.998], [-0.455, 8.155, -9.756], [3.596, 5.264, -9.686], [-2.646, 6.319, -9.64], [1.233, 8.648, -9.504], [3.745, 4.41, -8.234], [2.472, 3.536, -8.213], [-1.225, 7.957, -8.189], [-2.516, 7.106, -8.188], [1.228, 4.458, -8.22], [-3.762, 7.991, -8.158], [0.057, 7.107, -8.104], [1.265, 8.006, -8.054], [-0.03, 3.68, -8.12], [0.025, 0.042, -8.102], [-2.524, 3.609, -8.086], [-1.274, 4.418, -8.043], [-0.004, 2.647, -6.986], [-1.254, 8.904, -6.962], [2.508, 2.658, -6.957], [3.77, 5.335, -6.954], [1.26, 1.791, -6.945], [-0.001, 9.786, -6.926], [-2.519, 6.236, -6.907], [2.516, 6.199, -6.937], [-3.774, 5.363, -6.87], [1.26, 5.328, -6.925], [0.004, 6.21, -6.902], [-1.272, 5.377, -6.898], [3.775, 4.443, -5.68], [-1.26, 8.012, -5.676], [-0.003, 3.56, -5.679], [2.516, 3.551, -5.68], [1.259, 4.436, -5.675], [-2.525, 7.136, -5.662], [1.246, 0.895, -5.668], [5.028, 3.561, -5.658], [1.259, 8.014, -5.639], [2.517, 7.118, -5.656], [0.001, 7.121, -5.653], [-1.262, 4.442, -5.657], [-0.001, 2.667, -4.416], [3.777, 5.34, -4.412], [1.257, 1.783, -4.408], [-0.003, 9.789, -4.401], [-1.259, 8.9, -4.412], [1.259, 5.334, -4.41], [2.52, 2.667, -4.411], [-3.778, 5.341, -4.393], [2.518, 6.224, -4.405], [-2.518, 6.23, -4.401], [-0.003, 6.224, -4.4], [-1.262, 5.336, -4.401], [-2.518, 7.121, -3.147], [1.259, 8.011, -3.147], [2.518, 3.561, -3.147], [-3.777, 8.011, -3.147], [0.0, 3.561, -3.147], [3.777, 4.451, -3.147], [0.0, 7.121, -3.147], [-1.259, 4.451, -3.147], [0.0, 0.0, -3.147], [-1.259, 8.011, -3.147], [-2.518, 3.561, -3.147], [1.259, 4.451, -3.147], [-1.259, 8.902, -1.888], [-2.518, 6.231, -1.888], [3.777, 5.341, -1.888], [2.518, 2.67, -1.888], [1.259, 5.341, -1.888], [0.0, 2.67, -1.888], [-3.777, 5.341, -1.888], [0.0, 6.231, -1.888], [1.259, 1.78, -1.888], [0.0, 9.792, -1.888], [-1.259, 5.341, -1.888], [2.518, 6.231, -1.888], [0.0, 0.0, -0.629], [-1.259, 8.011, -0.629], [0.0, 3.561, -0.629], [3.777, 4.451, -0.629], [-2.518, 3.561, -0.629], [1.259, 4.451, -0.629], [-2.518, 7.121, -0.629], [1.259, 8.011, -0.629], [2.518, 3.561, -0.629], [1.259, 0.89, -0.629], [0.0, 7.121, -0.629], [-1.259, 4.451, -0.629], [1.259, 1.78, 0.629], [0.0, 9.792, 0.629], [1.259, 5.341, 0.629], [0.0, 2.67, 0.629], [-1.259, 5.341, 0.629], [2.518, 6.231, 0.629], [-1.259, 8.902, 0.629], [-2.518, 6.231, 0.629], [-1.259, 1.78, 0.629], [2.518, 2.67, 0.629], [-3.777, 5.341, 0.629], [0.0, 6.231, 0.629], [2.518, 3.561, 1.888], [1.259, 0.89, 1.888], [-2.518, 3.561, 1.888], [1.259, 4.451, 1.888], [0.0, 7.121, 1.888], [-1.259, 4.451, 1.888], [0.0, 0.0, 1.888], [-1.259, 8.011, 1.888], [0.0, 3.561, 1.888], [3.777, 4.451, 1.888], [-2.518, 7.121, 1.888], [1.259, 8.011, 1.888], [-1.259, 1.78, 3.147], [2.518, 2.67, 3.147], [-1.259, 5.341, 3.147], [2.518, 6.231, 3.147], [-3.777, 5.341, 3.147], [0.0, 6.231, 3.147], [1.259, 1.78, 3.147], [0.0, 9.792, 3.147], [1.259, 5.341, 3.147], [0.0, 2.67, 3.147], [-1.259, 8.902, 3.147], [-2.518, 6.231, 3.147], [-1.257, 4.448, 4.397], [1.256, 4.447, 4.394], [2.517, 3.557, 4.398], [-2.517, 3.561, 4.402], [-0.0, 3.554, 4.4], [0.002, 7.13, 4.406], [1.262, 8.018, 4.411], [-3.773, 8.008, 4.409], [3.773, 4.448, 4.415], [-1.254, 8.016, 4.416], [-2.511, 7.128, 4.412], [-0.001, 10.685, 4.413], [-1.258, 5.346, 5.651], [2.53, 2.667, 5.655], [2.511, 6.229, 5.65], [-0.003, 6.239, 5.656], [1.253, 5.336, 5.64], [0.004, 2.654, 5.661], [-2.512, 6.237, 5.671], [-1.26, 1.781, 5.678], [1.27, 1.774, 5.668], [-3.776, 5.359, 5.683], [-1.248, 8.91, 5.69], [0.004, 9.806, 5.688], [-1.249, 4.415, 6.892], [-2.522, 3.581, 6.896], [1.258, 4.421, 6.87], [-0.0, 3.553, 6.903], [2.523, 3.556, 6.917], [0.007, 7.162, 6.942], [1.263, 8.035, 6.936], [-1.252, 8.016, 6.963], [3.775, 4.441, 6.96], [-3.781, 7.998, 6.948], [-2.512, 7.147, 6.981], [0.008, 10.681, 6.977], [-1.239, 5.364, 8.043], [2.492, 2.631, 8.091], [0.01, 6.179, 8.08], [2.463, 6.245, 8.092], [1.254, 5.336, 8.048], [-2.485, 6.112, 8.086], [1.243, 1.799, 8.15], [3.738, 5.389, 8.186], [-0.004, 2.68, 8.181], [-3.745, 5.349, 8.279], [-1.211, 8.936, 8.288], [0.041, 9.836, 8.275], [1.292, 4.701, 9.497], [-1.163, 7.937, 9.637], [0.168, 3.449, 9.651], [2.951, 5.24, 9.753], [1.408, 7.132, 9.972], [0.131, 1.034, 10.046], [-1.06, 5.561, 10.14], [2.646, 2.762, 10.17], [-2.591, 7.481, 10.479], [-1.287, 3.107, 10.539], [-1.989, 4.068, 11.8], [4.325, 3.155, 11.773], [0.532, 5.854, 11.825], [1.782, 1.375, 11.824], [-0.898, 7.894, 12.128], [-3.384, 6.083, 12.143], [2.878, 5.189, 12.188], [0.379, 3.398, 12.198], [1.437, 7.23, 12.432], [0.197, 0.949, 12.456], [-1.032, 5.415, 12.519], [2.71, 2.782, 12.507], [-0.477, 1.933, 13.841], [2.055, 3.7, 13.895], [-1.748, 6.401, 13.827], [0.788, 8.147, 13.858], [0.632, 5.72, 14.242], [-1.925, 3.972, 14.225], [-0.625, 10.155, 14.227], [-3.165, 8.404, 14.234], [0.448, 3.286, 14.566], [2.969, 5.08, 14.557], [-0.814, 7.741, 14.556], [-3.324, 5.96, 14.544], [-0.199, 4.221, 15.949], [2.317, 5.993, 15.962], [-1.467, 8.681, 15.962], [-3.981, 6.896, 15.935], [0.87, 8.029, 16.277], [-1.625, 6.252, 16.277], [-0.373, 1.784, 16.272], [2.158, 3.561, 16.29], [0.723, 5.576, 16.674], [-1.803, 3.809, 16.62], [-0.546, 10.044, 16.654], [-3.051, 8.257, 16.644]]}}, {"contact_face": "(10-10)", "contact_strains_percent": [5.6, -0.3], "area_angstrom2": 53.8, "formula": "C146B50Ta30", "electron_barrier_eV": 4.46, "hole_barrier_eV": 0.83, "interface_energy_J_per_m2": 3.89, "k_mesh": [4, 4, 1], "largest_force_eV_per_angstrom": 0.283, "relaxation_settled": true, "thickest_mixed_layer_angstrom": 0.0, "contact_atoms": 80, "contact_atoms_over_3.6_angstrom_from_the_semiconductors": 56, "structure_from_the_learned_potential": {"lattice_angstrom": [[0.0, 7.121, 0.0], [-7.553, 0.0, 0.0], [0.012, -0.623, 30.924]], "species": ["Ta", "Ta", "Ta", "Ta", "Ta", "B", "B", "B", "B", "B", "B", "B", "B", "B", "B", "Ta", "Ta", "Ta", "Ta", "Ta", "C", "C", "C", "C", "C", "C", "C", "C", "C", "C", "C", "C", "C", "C", "C", "C", "C", "C", "C", "C", "C", "C", "C", "C", "C", "C", "C", "C", "C", "C", "C", "C", "C", "C", "C", "C", "C", "C", "C", "C", "C", "C", "C", "C", "C", "C", "C", "C", "C", "C", "C", "C", "C", "C", "C", "C", "C", "C", "C", "C", "C", "C", "C", "C", "C", "C", "C", "C", "C", "C", "C", "C", "C", "C", "C", "C", "C", "C", "C", "C", "C", "C", "C", "C", "C", "C", "C", "C", "C", "C", "C", "C", "C", "C", "C", "C", "C", "C", "C", "C", "C", "C", "C", "C", "C", "C", "C", "C", "C", "C", "C", "C", "C", "C", "C", "C", "C", "C", "C", "C", "C", "C", "C", "C", "C", "C", "C", "C", "C", "C", "C", "C", "C", "C", "C", "C", "C", "C", "C", "C", "C", "C", "C", "C", "C", "C", "Ta", "Ta", "Ta", "Ta", "Ta", "B", "B", "B", "B", "B", "B", "B", "B", "B", "B", "Ta", "Ta", "Ta", "Ta", "Ta", "B", "B", "B", "B", "B", "B", "B", "B", "B", "B", "Ta", "Ta", "Ta", "Ta", "Ta", "B", "B", "B", "B", "B", "B", "B", "B", "B", "B", "Ta", "Ta", "Ta", "Ta", "Ta", "B", "B", "B", "B", "B", "B", "B", "B", "B", "B"], "cartesian_positions_angstrom": [[-1.392, 4.845, -11.528], [-2.92, 0.59, -11.498], [-4.465, 3.44, -11.491], [-7.425, 2.002, -11.474], [-5.896, 6.248, -11.462], [-0.596, 6.971, -10.622], [-2.167, 2.738, -10.614], [-3.673, 5.584, -10.582], [-5.213, 1.276, -10.558], [-6.708, 4.108, -10.539], [-2.935, 4.159, -9.783], [-7.432, 5.533, -9.734], [-1.374, 1.314, -9.732], [-5.963, 2.696, -9.705], [-4.38, 7.012, -9.689], [-2.091, 6.242, -8.91], [-3.702, 2.104, -8.888], [-0.813, 3.532, -8.775], [-6.665, 0.425, -8.755], [-5.124, 4.822, -8.754], [-1.251, 1.076, -8.211], [-1.243, 5.351, -6.958], [-6.3, 1.8, -6.937], [-5.016, 2.649, -6.93], [-3.812, 5.403, -6.916], [-1.265, 1.787, -6.917], [-7.512, 6.195, -6.91], [-2.52, 2.64, -6.911], [0.002, 2.661, -6.89], [-6.277, 5.352, -6.868], [-5.074, 6.179, -6.848], [-2.527, 6.196, -6.85], [-3.771, 1.816, -6.833], [-2.515, 3.588, -5.708], [-3.788, 4.432, -5.693], [-1.245, 4.442, -5.687], [0.017, 0.0, -5.67], [-5.032, 3.567, -5.678], [-6.295, 0.9, -5.666], [-5.048, 0.031, -5.677], [-2.511, -0.002, -5.659], [-6.296, 4.409, -5.651], [-3.776, 0.869, -5.665], [0.0, 3.555, -5.669], [-1.25, 0.858, -5.665], [-3.773, 5.339, -4.417], [-7.543, 6.233, -4.386], [-6.286, 5.334, -4.394], [-2.513, 2.669, -4.407], [-1.253, 1.772, -4.407], [-5.035, 2.661, -4.408], [-1.25, 5.343, -4.414], [-3.776, 1.781, -4.398], [-2.506, 6.224, -4.396], [-5.039, 6.224, -4.396], [-6.3, 1.784, -4.41], [-0.004, 2.667, -4.404], [0.0, 0.0, -3.147], [-1.259, 4.451, -3.147], [0.0, 3.561, -3.147], [-1.259, 0.89, -3.147], [-5.036, 0.0, -3.147], [-6.294, 4.451, -3.147], [-5.036, 3.561, -3.147], [-6.294, 0.89, -3.147], [-2.518, 0.0, -3.147], [-3.777, 4.451, -3.147], [-2.518, 3.561, -3.147], [-3.777, 0.89, -3.147], [-6.294, 1.78, -1.888], [0.0, 6.231, -1.888], [-6.294, 5.341, -1.888], [0.0, 2.67, -1.888], [-3.777, 1.78, -1.888], [-5.036, 6.231, -1.888], [-3.777, 5.341, -1.888], [-5.036, 2.67, -1.888], [-1.259, 1.78, -1.888], [-2.518, 6.231, -1.888], [-1.259, 5.341, -1.888], [-2.518, 2.67, -1.888], [-5.036, 3.561, -0.629], [-6.294, 0.89, -0.629], [-5.036, 0.0, -0.629], [-6.294, 4.451, -0.629], [-2.518, 3.561, -0.629], [-3.777, 0.89, -0.629], [-2.518, 0.0, -0.629], [-3.777, 4.451, -0.629], [0.0, 3.561, -0.629], [-1.259, 0.89, -0.629], [0.0, 0.0, -0.629], [-1.259, 4.451, -0.629], [-3.777, 5.341, 0.629], [-5.036, 2.67, 0.629], [-3.777, 1.78, 0.629], [-5.036, 6.231, 0.629], [-1.259, 5.341, 0.629], [-2.518, 2.67, 0.629], [-1.259, 1.78, 0.629], [-2.518, 6.231, 0.629], [-6.294, 5.341, 0.629], [-7.553, 2.67, 0.629], [-6.294, 1.78, 0.629], [-7.553, 6.231, 0.629], [-2.518, 0.0, 1.888], [-3.777, 4.451, 1.888], [-2.518, 3.561, 1.888], [-3.777, 0.89, 1.888], [0.0, 0.0, 1.888], [-1.259, 4.451, 1.888], [0.0, 3.561, 1.888], [-1.259, 0.89, 1.888], [-5.036, 0.0, 1.888], [-6.294, 4.451, 1.888], [-5.036, 3.561, 1.888], [-6.294, 0.89, 1.888], [-1.259, 1.78, 3.147], [-2.518, 6.231, 3.147], [-1.259, 5.341, 3.147], [-2.518, 2.67, 3.147], [-6.294, 1.78, 3.147], [-7.553, 6.231, 3.147], [-6.294, 5.341, 3.147], [-7.553, 2.67, 3.147], [-3.777, 1.78, 3.147], [-5.036, 6.231, 3.147], [-3.777, 5.341, 3.147], [-5.036, 2.67, 3.147], [-2.522, 0.005, 4.403], [-5.038, 3.561, 4.401], [-1.262, 4.451, 4.401], [-7.553, 0.006, 4.406], [-6.297, 0.892, 4.407], [-6.296, 4.446, 4.402], [-3.778, 4.444, 4.406], [-5.042, 0.006, 4.407], [-0.005, 3.567, 4.403], [-3.781, 0.884, 4.42], [-1.261, 0.886, 4.412], [-2.515, 3.558, 4.414], [-3.786, 5.356, 5.655], [-6.291, 1.814, 5.652], [-1.266, 5.354, 5.659], [-5.037, 2.671, 5.667], [-2.527, 6.222, 5.668], [-6.294, 5.325, 5.67], [-5.048, 6.221, 5.67], [-7.55, 6.187, 5.679], [-3.783, 1.799, 5.687], [0.004, 2.668, 5.686], [-1.248, 1.792, 5.693], [-2.515, 2.647, 5.699], [-1.27, 4.415, 6.827], [-2.511, 0.042, 6.846], [-7.52, 0.046, 6.843], [-6.32, 0.874, 6.861], [-5.034, 3.568, 6.888], [-2.515, 3.587, 6.896], [-5.08, 0.032, 6.906], [-3.767, 4.44, 6.91], [-1.224, 0.823, 6.918], [-0.019, 3.597, 6.936], [-6.28, 4.429, 6.943], [-3.798, 0.878, 6.948], [-3.77, 5.149, 8.212], [-7.472, 1.409, 8.752], [-5.925, 5.804, 8.753], [-4.242, 2.702, 8.78], [-1.369, 4.138, 8.885], [-2.958, 7.108, 8.906], [-0.671, 6.342, 9.686], [-6.634, 3.534, 9.696], [-3.684, 4.915, 9.736], [-5.175, 0.699, 9.731], [-2.117, 2.073, 9.778], [-5.904, 2.121, 10.538], [-7.398, 4.952, 10.548], [-1.382, 0.648, 10.577], [-2.892, 3.492, 10.616], [-4.462, 6.383, 10.621], [-6.707, 7.1, 11.454], [-5.179, 4.226, 11.468], [-0.585, 2.792, 11.482], [-2.127, 5.637, 11.494], [-3.655, 1.383, 11.522], [-1.388, 0.666, 12.375], [-2.9, 3.518, 12.383], [-5.915, 2.093, 12.358], [-4.42, 6.355, 12.377], [-7.424, 4.947, 12.354], [-2.133, 2.095, 13.255], [-3.66, 4.936, 13.258], [-6.665, 3.519, 13.247], [-5.181, 0.664, 13.249], [-0.633, 6.366, 13.251], [-4.413, 2.797, 14.138], [-5.929, 5.653, 14.134], [-1.369, 4.228, 14.138], [-7.423, 1.383, 14.13], [-2.899, 7.079, 14.136], [-2.144, 2.092, 15.022], [-3.656, 4.938, 15.022], [-6.673, 3.517, 15.018], [-5.169, 0.665, 15.018], [-0.634, 6.367, 15.021], [-2.899, 3.515, 15.899], [-4.411, 6.362, 15.899], [-7.428, 4.942, 15.903], [-5.924, 2.09, 15.902], [-1.388, 0.669, 15.899], [-5.167, 4.224, 16.787], [-6.663, 7.075, 16.783], [-2.137, 5.65, 16.78], [-0.624, 2.809, 16.779], [-3.667, 1.379, 16.778], [-2.91, 3.512, 17.666], [-4.41, 6.363, 17.67], [-7.416, 4.944, 17.672], [-5.934, 2.088, 17.674], [-1.386, 0.671, 17.664], [-3.655, 4.943, 18.544], [-5.173, 0.66, 18.564], [-0.625, 6.373, 18.545], [-6.683, 3.514, 18.563], [-2.145, 2.09, 18.54]]}, "structure_relaxed_in_r2scan": {"lattice_angstrom": [[0.0, 7.121, 0.0], [-7.553, 0.0, 0.0], [0.193, -0.591, 30.938]], "species": ["Ta", "Ta", "Ta", "Ta", "Ta", "B", "B", "B", "B", "B", "B", "B", "B", "B", "B", "Ta", "Ta", "Ta", "Ta", "Ta", "C", "C", "C", "C", "C", "C", "C", "C", "C", "C", "C", "C", "C", "C", "C", "C", "C", "C", "C", "C", "C", "C", "C", "C", "C", "C", "C", "C", "C", "C", "C", "C", "C", "C", "C", "C", "C", "C", "C", "C", "C", "C", "C", "C", "C", "C", "C", "C", "C", "C", "C", "C", "C", "C", "C", "C", "C", "C", "C", "C", "C", "C", "C", "C", "C", "C", "C", "C", "C", "C", "C", "C", "C", "C", "C", "C", "C", "C", "C", "C", "C", "C", "C", "C", "C", "C", "C", "C", "C", "C", "C", "C", "C", "C", "C", "C", "C", "C", "C", "C", "C", "C", "C", "C", "C", "C", "C", "C", "C", "C", "C", "C", "C", "C", "C", "C", "C", "C", "C", "C", "C", "C", "C", "C", "C", "C", "C", "C", "C", "C", "C", "C", "C", "C", "C", "C", "C", "C", "C", "C", "C", "C", "C", "C", "C", "C", "Ta", "Ta", "Ta", "Ta", "Ta", "B", "B", "B", "B", "B", "B", "B", "B", "B", "B", "Ta", "Ta", "Ta", "Ta", "Ta", "B", "B", "B", "B", "B", "B", "B", "B", "B", "B", "Ta", "Ta", "Ta", "Ta", "Ta", "B", "B", "B", "B", "B", "B", "B", "B", "B", "B", "Ta", "Ta", "Ta", "Ta", "Ta", "B", "B", "B", "B", "B", "B", "B", "B", "B", "B"], "cartesian_positions_angstrom": [[-1.493, 4.814, -11.54], [-3.023, 0.572, -11.503], [-4.546, 3.433, -11.502], [-7.513, 1.985, -11.487], [-5.983, 6.238, -11.444], [-0.712, 6.955, -10.622], [-2.25, 2.705, -10.577], [-3.753, 5.57, -10.546], [-5.294, 1.259, -10.546], [-6.778, 4.096, -10.552], [-3.014, 4.129, -9.748], [-7.505, 5.498, -9.735], [-1.503, 1.292, -9.71], [-6.06, 2.696, -9.712], [-4.451, 6.996, -9.657], [-2.129, 6.217, -8.916], [-3.833, 2.098, -8.86], [-0.864, 3.482, -8.717], [-6.816, 0.426, -8.788], [-5.173, 4.775, -8.76], [-1.231, 1.064, -8.199], [-1.234, 5.35, -6.951], [-6.32, 1.785, -6.945], [-5.045, 2.645, -6.914], [-3.818, 5.396, -6.896], [-1.277, 1.785, -6.892], [-7.502, 6.227, -6.913], [-2.516, 2.659, -6.896], [-0.004, 2.671, -6.878], [-6.276, 5.36, -6.848], [-5.054, 6.146, -6.778], [-2.54, 6.185, -6.843], [-3.766, 1.816, -6.834], [-2.518, 3.582, -5.696], [-3.79, 4.425, -5.682], [-1.258, 4.45, -5.68], [0.004, 0.003, -5.671], [-5.045, 3.56, -5.686], [-6.307, 0.907, -5.667], [-5.054, 0.049, -5.687], [-2.521, 0.007, -5.677], [-6.303, 4.418, -5.649], [-3.784, 0.885, -5.667], [-0.008, 3.558, -5.661], [-1.26, 0.869, -5.657], [-3.777, 5.341, -4.417], [-7.56, 6.232, -4.405], [-6.299, 5.342, -4.403], [-2.512, 2.674, -4.411], [-1.259, 1.775, -4.41], [-5.038, 2.662, -4.407], [-1.267, 5.345, -4.411], [-3.772, 1.784, -4.401], [-2.521, 6.236, -4.407], [-5.038, 6.225, -4.407], [-6.305, 1.788, -4.403], [-0.009, 2.673, -4.395], [0.0, 0.0, -3.147], [-1.259, 4.451, -3.147], [0.0, 3.561, -3.147], [-1.259, 0.89, -3.147], [-5.036, 0.0, -3.147], [-6.294, 4.451, -3.147], [-5.036, 3.561, -3.147], [-6.294, 0.89, -3.147], [-2.518, 0.0, -3.147], [-3.777, 4.451, -3.147], [-2.518, 3.561, -3.147], [-3.777, 0.89, -3.147], [-6.294, 1.78, -1.888], [0.0, 6.231, -1.888], [-6.294, 5.341, -1.888], [0.0, 2.67, -1.888], [-3.777, 1.78, -1.888], [-5.036, 6.231, -1.888], [-3.777, 5.341, -1.888], [-5.036, 2.67, -1.888], [-1.259, 1.78, -1.888], [-2.518, 6.231, -1.888], [-1.259, 5.341, -1.888], [-2.518, 2.67, -1.888], [-5.036, 3.561, -0.629], [-6.294, 0.89, -0.629], [-5.036, 0.0, -0.629], [-6.294, 4.451, -0.629], [-2.518, 3.561, -0.629], [-3.777, 0.89, -0.629], [-2.518, 0.0, -0.629], [-3.777, 4.451, -0.629], [0.0, 3.561, -0.629], [-1.259, 0.89, -0.629], [0.0, 0.0, -0.629], [-1.259, 4.451, -0.629], [-3.777, 5.341, 0.629], [-5.036, 2.67, 0.629], [-3.777, 1.78, 0.629], [-5.036, 6.231, 0.629], [-1.259, 5.341, 0.629], [-2.518, 2.67, 0.629], [-1.259, 1.78, 0.629], [-2.518, 6.231, 0.629], [-6.294, 5.341, 0.629], [-7.553, 2.67, 0.629], [-6.294, 1.78, 0.629], [-7.553, 6.231, 0.629], [-2.518, 0.0, 1.888], [-3.777, 4.451, 1.888], [-2.518, 3.561, 1.888], [-3.777, 0.89, 1.888], [0.0, 0.0, 1.888], [-1.259, 4.451, 1.888], [0.0, 3.561, 1.888], [-1.259, 0.89, 1.888], [-5.036, 0.0, 1.888], [-6.294, 4.451, 1.888], [-5.036, 3.561, 1.888], [-6.294, 0.89, 1.888], [-1.259, 1.78, 3.147], [-2.518, 6.231, 3.147], [-1.259, 5.341, 3.147], [-2.518, 2.67, 3.147], [-6.294, 1.78, 3.147], [-7.553, 6.231, 3.147], [-6.294, 5.341, 3.147], [-7.553, 2.67, 3.147], [-3.777, 1.78, 3.147], [-5.036, 6.231, 3.147], [-3.777, 5.341, 3.147], [-5.036, 2.67, 3.147], [-2.523, 0.003, 4.402], [-5.034, 3.564, 4.392], [-1.269, 4.452, 4.403], [-7.556, 0.007, 4.406], [-6.297, 0.894, 4.405], [-6.294, 4.447, 4.406], [-3.778, 4.455, 4.409], [-5.041, -0.001, 4.406], [-0.006, 3.572, 4.404], [-3.782, 0.887, 4.414], [-1.263, 0.892, 4.419], [-2.524, 3.556, 4.412], [-3.78, 5.365, 5.656], [-6.297, 1.818, 5.652], [-1.259, 5.351, 5.67], [-5.038, 2.677, 5.656], [-2.52, 6.23, 5.673], [-6.289, 5.328, 5.668], [-5.045, 6.229, 5.672], [-7.542, 6.186, 5.686], [-3.786, 1.787, 5.679], [0.002, 2.678, 5.686], [-1.25, 1.808, 5.683], [-2.523, 2.65, 5.696], [-1.275, 4.415, 6.835], [-2.503, 0.049, 6.844], [-7.537, 0.088, 6.783], [-6.314, 0.875, 6.849], [-5.038, 3.559, 6.876], [-2.526, 3.574, 6.895], [-5.092, 0.004, 6.915], [-3.767, 4.446, 6.89], [-1.224, 0.836, 6.896], [0.003, 3.59, 6.913], [-6.275, 4.446, 6.943], [-3.81, 0.884, 6.951], [-3.813, 5.164, 8.199], [-7.435, 1.446, 8.76], [-5.792, 5.8, 8.783], [-4.194, 2.739, 8.719], [-1.234, 4.127, 8.862], [-2.929, 7.128, 8.916], [-0.611, 6.35, 9.659], [-6.553, 3.529, 9.709], [-3.558, 4.93, 9.713], [-5.108, 0.727, 9.735], [-2.046, 2.094, 9.749], [-5.835, 2.129, 10.551], [-7.32, 4.966, 10.543], [-1.306, 0.654, 10.548], [-2.811, 3.517, 10.58], [-4.349, 6.39, 10.622], [-6.63, 7.107, 11.443], [-5.103, 4.239, 11.485], [-0.516, 2.792, 11.5], [-2.038, 5.651, 11.504], [-3.57, 1.407, 11.542], [-1.301, 0.681, 12.374], [-2.81, 3.532, 12.378], [-5.829, 2.097, 12.374], [-4.337, 6.364, 12.379], [-7.344, 4.957, 12.362], [-2.05, 2.119, 13.267], [-3.564, 4.955, 13.265], [-6.582, 3.526, 13.26], [-5.1, 0.674, 13.258], [-0.55, 6.372, 13.262], [-4.303, 2.822, 14.137], [-5.881, 5.677, 14.126], [-1.263, 4.233, 14.123], [-7.364, 1.386, 14.148], [-2.811, 7.102, 14.116], [-2.062, 2.1, 15.026], [-3.565, 4.961, 15.015], [-6.588, 3.528, 15.02], [-5.082, 0.678, 15.018], [-0.548, 6.374, 15.024], [-2.808, 3.533, 15.911], [-4.324, 6.379, 15.915], [-7.343, 4.952, 15.922], [-5.837, 2.104, 15.92], [-1.306, 0.67, 15.923], [-5.052, 4.246, 16.791], [-6.548, 7.075, 16.814], [-2.061, 5.651, 16.822], [-0.582, 2.808, 16.802], [-3.598, 1.402, 16.815], [-2.821, 3.514, 17.672], [-4.32, 6.384, 17.676], [-7.325, 4.955, 17.681], [-5.843, 2.107, 17.678], [-1.307, 0.675, 17.674], [-3.568, 4.953, 18.566], [-5.078, 0.676, 18.575], [-0.534, 6.388, 18.56], [-6.595, 3.535, 18.564], [-2.062, 2.1, 18.563]]}}], "notes_on_the_results": {"notes": ["the chemical potentials given are in the middle of the range that the two crystals allow; the search could add or remove atoms at those, as if from a reservoir, and the interface energy includes what that gained; had the two crystals been their only source, with pure elements left over, the same cells would give about 4.6 J/m², or less if those elements reacted in turn"]}, "run_times": ["structure search with the learned potential PET-MAD, 6 runs (165 to 237 atoms): 956 to 1,643 s each on 16 vCPUs (AMD EPYC, Intel Xeon).", "r²SCAN relaxation in our DFT code, 3 runs (226 to 237 atoms): 307 to 451 s each on 16 vCPUs (AMD EPYC).", "r²SCAN single point in our DFT code (235 atoms): 643 s on 16 vCPUs (AMD EPYC).", "r²SCAN single point in our DFT code, 2 runs (226 to 237 atoms): 98 to 130 s each on 16 vCPUs (AMD EPYC)."]}